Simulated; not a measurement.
{"formula": "LaBiCu2O2Se2", "space_group": "P4mm", "property": "doping limits", "method": {"name": "r²SCAN supercells of the charged native defects, at one k-point, corrected for their size, and set against HSE06's band edges", "program": "VASP 6.6.1, with our DFT code for the band edges and the permittivity, and pydefect 0.10.1 for the correction", "known_error": "Where two crystals' limits differed by 0.75 eV or more, the one with the lower value had reached the higher measured carrier density in 26 of 26 p-type pairs, mostly against three oxides, and 36 of 47 n-type ones, and in wide gaps the limits can be too hopeful by 0.7 eV or more."}, "notes": ["A limit is the Fermi level at which the first of these native defects costs nothing, and says nothing of whether a dopant dissolves or is shallow.", "The remaining notes are on the crystal's structure and ground state.", "r²SCAN binds monovalent Cu in oxides too weakly against divalent Cu and the metal, by about 0.1 eV for each Cu atom in our test against measurement. So it makes Cu₂O unstable against CuO and Cu, though the real one is stable.", "The ground state's two gaps alone don't show whether spin–orbit coupling has inverted the bands.", "r²SCAN puts Cu's and Ag's filled d levels too high, so such a compound's gap is typically 0.6 to 1.1 eV too narrow, and can close.", "With spin–orbit coupling a gap in r²SCAN is usually too narrow, unless the bands are inverted, so it needn't be nearer the real one than the gap without."], "structure": {"cell": {"a": 3.994, "c": 8.902}, "sites": [["La", "1a", 0, 0, 0], ["Bi", "1b", 0.5, 0.5, 0.2795], ["Cu", "2c", 0.5, 0, 0.6483], ["O", "2c", 0.5, 0, 0.1498], ["Se", "1a", 0, 0, 0.4843], ["Se", "1b", 0.5, 0.5, 0.8223]], "relaxed_in": "r²SCAN", "starting_structure": "a calculated one from the Open Quantum Materials Database"}, "values": {"host_band_gap_eV": 1.01, "p_type_limit_above_valence_band_eV": -0.38, "n_type_limit_below_conduction_band_eV": 0.23, "growth_for_these_limits": "the best for each doping"}, "ground_state": {"method": "r²SCAN", "program": "our DFT code", "energy_above_hull_meV_per_atom": 8, "magnetic_order": "none"}, "notes_on_the_results": {"notes": ["The limits are from vacancies of La, Bi, Cu, O and Se; interstitial La, Bi, Cu, O and Se; the antisites O on La, O on Cu, O on Bi, Se on La, Se on Cu, Se on Bi, La on O, La on Se, La on Cu, Cu on O, Cu on Se, Bi on O, Bi on La, Bi on Cu, Cu on La, Cu on Bi and Bi on Se. Net charges are in brackets, with any spin. With its electrons paired, each is taken at its usual charges, or, if it has none, at growing charges of both signs, up to one that is too great for it, and beyond 4 only as far as its ions' full charges lead. Unpaired electrons are tried where one of those states has a level for them. A listed state needn't be the defect's stable one anywhere in the gap, and at a high charge may include carriers that the host traps beside it. The supercell has 64 atoms, and its images lie 11.3 Å apart. There, at one mean-value k-point, away from Γ, VASP relaxed 159 defect structures with PBEsol, and then, with r²SCAN, each defect's best at each charge that it held. A relaxation stops, often at its first step in the second functional, once it is predicted to gain under 4 meV more in the first or 8 meV in the second, and that gain is counted. One that runs out of steps may have up to 50 meV left. The size correction (after Kumagai and Oba) uses a static permittivity of 23 to 63 by axis, from our DFT code's perturbation theory with r²SCAN. That functional gives this crystal a direct gap of only 0.48 eV, so the permittivity is a rough one, from a coarse k-mesh that avoids the points of high symmetry.", "Aligned by the mean electrostatic potential, HSE06's valence-band top lies 0.57 eV below r²SCAN's, and its conduction-band bottom 0.03 eV above r²SCAN's, whose gap is 0.41 eV with the supercell's settings. These values leave out spin–orbit coupling, which narrows the ground state's gap by 0.22 eV. The chemical potentials are bounded by the crystal's competing phases, calculated in our DFT code with r²SCAN at 0 K, and by O₂ at 1000 K and 1 bar, with free energies from CODATA and the NIST-JANAF tables. Any lower form of its own formula is ignored. These energies put the crystal 8 meV per atom above its competing phases of other formulas, which is within the functional's error, so it is taken as level with them, which narrows the chemical potentials' range or fixes them.", "p-type limit: −0.38 eV, counted from the valence-band top into the gap, and so inside the band. Only with the Fermi level there would interstitial Cu (+) cost nothing. This is with chemical potentials, counted from the elements at 0 K, of −6.68 eV for La, −0.68 eV for Bi, −0.13 eV for Cu, −1.80 eV for O and −0.28 eV for Se, in equilibrium with solid BiCuOSe from the Materials Project, solid LaCuOSe from the Materials Project, solid Cu₃Se₂ from the Materials Project, solid La₃Bi₅O₁₂ (structure by analogy) and solid Bi₂O₂Se from the Materials Project.", "In that growth, with the Fermi level at the valence-band top, the formation energies, in the order in which the donors would pin it, are 0.38 eV for interstitial Cu (+), 0.91 eV for the Se vacancy (2+), 1.18 eV for the O vacancy (2+), 1.87 eV for Cu on O (3+), 3.21 eV for Bi on O (5+), 1.97 eV for interstitial Bi (3+), 1.60 eV for Bi on Cu (2+), 4.56 eV for La on Se (5+), 5.33 eV for La on O (5+), 2.56 eV for Cu on O (2+, spin 1/2), 4.09 eV for Bi on O (3+), 4.10 eV for interstitial La (3+), 2.97 eV for interstitial Bi (2+, spin 1/2), 6.10 eV for La on O (4+, spin 1/2), 5.13 eV for La on Se (3+), 1.76 eV for Cu on Se (+), 3.62 eV for La on Cu (2+), 1.89 eV for Se on La (+), 6.88 eV for La on O (3+), 5.15 eV for interstitial La (2+, spin 1/2), 2.58 eV for Se on Cu (+), 5.30 eV for Bi on O (2+, spin 1/2), 3.13 eV for Cu on O (+), 6.30 eV for Bi on O (+), 7.87 eV for La on Se (+) and 9.68 eV for La on O (+). For a lower form of La on Se (+) there is only a rough estimate from PBEsol, by which it would pin the Fermi level later. Interstitial Cu (+) has 3 Se at 2.35 to 2.66 Å and 4 Cu at 2.44 to 2.59 Å, and one Cu atom has moved 1.1 Å away from it.", "n-type limit: 0.23 eV, counted from the conduction-band bottom into the gap. With the Fermi level there, the Cu vacancy (−) costs nothing. By HSE06's edges that is too near the edge to tell whether n-type doping is hindered. This is with chemical potentials, counted from the elements at 0 K, of −6.26 eV for La, −0.26 eV for Bi, 0.00 eV for Cu, −2.09 eV for O and −0.54 eV for Se, in equilibrium with elemental Cu, solid BiCuOSe from the Materials Project, solid LaCuOSe from the Materials Project, solid Bi₂O₂Se from the Materials Project and solid Bi₂Se₃ from the Materials Project.", "In that growth, with the Fermi level at the conduction-band bottom, the formation energies, in the order in which the acceptors would pin it, are −0.23 eV for the Cu vacancy (−), 0.12 eV for the La vacancy (3−), 0.20 eV for the Bi vacancy (3−), 0.30 eV for Cu on La (−, spin 1/2), 0.62 eV for Cu on La (2−), 0.87 eV for Cu on Bi (2−), 1.31 eV for O on Cu (3−), 1.83 eV for O on Bi (3−), 1.31 eV for O on Cu (2−, spin 1/2), 3.76 eV for O on Bi (5−), 4.08 eV for O on La (5−), 3.36 eV for Se on La (4−, spin 1/2), 3.38 eV for O on Bi (4−, spin 1/2), 4.24 eV for Se on La (5−), 3.46 eV for O on La (4−, spin 1/2), 2.63 eV for Se on La (3−), 1.92 eV for interstitial O (2−), 1.03 eV for O on Cu (−), 3.09 eV for Cu on Se (3−), 3.12 eV for O on La (3−, spin 1), 2.31 eV for the Se vacancy (2−), 2.84 eV for Cu on Se (2−, spin 1/2), 3.11 eV for interstitial Se (2−), 1.96 eV for Bi on Se (−), 2.00 eV for interstitial O (−, spin 1/2), 2.42 eV for the Se vacancy (−, spin 1/2), 2.49 eV for Cu on Se (−), 3.18 eV for Se on La (−), 9.99 eV for La on Se (3−), 9.62 eV for La on Se (2−, spin 1/2), 4.93 eV for Cu on O (−) and 7.15 eV for Bi on O (−). Where a defect costs more at a greater charge, by these energies it never takes that charge with the Fermi level in the gap. For La on Se (−) there is only a rough estimate from PBEsol, by which it would pin the Fermi level later. Around the Cu vacancy (−), its 4 nearest Se (at first 2.47 to 2.53 Å away) move by under 0.05 Å on average, and its 4 nearest Cu (at first 2.82 Å away) move by under 0.05 Å on average.", "Interstitial Bi (5+), interstitial Bi (4+), O on La (+), O on Cu (+), O on Bi (+), Se on La (3+), Se on La (2+), Se on Cu (3+), Se on Cu (2+), Se on Bi (+), Cu on Se (3+), Cu on Se (2+), Bi on O (4+), Bi on La (2+), Bi on La (+), Bi on Cu (4+), Bi on Cu (3+), O on La (−), O on La (2−), O on Bi (−), Se on La (2−) and Cu on Bi (−) are left out, since each doesn't hold that charge here, and takes electrons from the valence band or from distant atoms. La on O (2+), La on Se (2+), interstitial Se (−), La on O (−), Cu on O (3−), Cu on O (2−), Bi on O (3−) and Bi on O (2−) are left out, since each doesn't hold that charge here, and gives electrons to the conduction band or to distant atoms. Whether a defect holds a charge was tested only in PBEsol or r²SCAN, so a state that is left out might be held with the Fermi level between r²SCAN's band edge and HSE06's. The p-type limit lies beyond r²SCAN's own band edge, so such a state could pin the Fermi level sooner. A hole or an electron in a wide orbital that is made of a band's own states is taken to move with that band's edge from r²SCAN to HSE06. The formation energies above include that change, which is 0.03 eV for interstitial La (2+, spin 1/2), 1.15 eV for Se on Cu (+), 0.05 eV for La on O (+), 0.03 eV for Bi on O (2+, spin 1/2) and 0.03 eV for La on Se (2−, spin 1/2)."]}, "run_times": {"this_property": ["Our DFT code, r²SCAN single point, 2 runs (8 atoms): 7 s (64 k-points) and 7 s (294 k-points) on 4 vCPUs (AMD EPYC).", "Our DFT code, HSE06 single point with band energies (8 atoms, 147 k-points, bands at 1 k-point): 56 s on 16 vCPUs (AMD EPYC).", "Our DFT code, r²SCAN single point with band energies (8 atoms, 128 k-points, bands at 4 k-points): 9 s on 4 vCPUs (AMD EPYC).", "Our DFT code, r²SCAN DFPT permittivity and Born charges with their ground state (8 atoms, 64 k-points): 4.7 min on 4 vCPUs (AMD EPYC).", "Our DFT code, r²SCAN DFPT Γ-point phonons with their ground state (8 atoms, 64 k-points): 21 min on 4 vCPUs (AMD EPYC).", "pydefect, finite-size charge corrections, 219 runs: 2 to 3 s each on 4 vCPUs, summing to 8.4 min.", "Its runs, timed or not, include those on the perfect crystal, and any on an element, but not those behind its hull of competing phases."]}}